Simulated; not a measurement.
{"formula": "RhPt2Cu", "space_group": "R-3m", "property": "band gap", "method": {"name": "HSE06, without phonons or spin–orbit coupling", "program": "dft", "known_error": "In our tests HSE06 closed several narrow gaps, of up to 0.3 eV, and an optical one of 0.75 eV. A zero can also be false where the real crystal has a lower symmetry."}, "notes": ["The remaining notes are on the crystal's structure and ground state.", "The magnetic orders were compared without spin–orbit coupling, which is strong on Rh, and can change which is lowest."], "caution": "Some of these results are doubtful; see the notes after them.", "structure": {"cell": {"a": 2.724, "c": 26.338}, "sites": [["Rh", "3a", 0, 0, 0], ["Pt", "6c", 0, 0, 0.2471], ["Cu", "3b", 0, 0, 0.5]], "relaxed_in": "r²SCAN", "starting_structure": "a calculated one from the Alexandria database"}, "values": {"band_gap_eV": 0.0}, "ground_state": {"method": "r²SCAN", "program": "dft", "energy_above_hull_meV_per_atom": 48, "band_gap_eV": 0.0, "band_gap_with_spin_orbit_eV": 0.0, "magnetic_order": "ferromagnetic"}, "notes_on_the_results": {"notes": ["Neither spin has a gap at the Fermi level in HSE06.", "HSE06's result is from a start with a U on the d or f orbitals (but none in the result), which ends 25 meV per atom below the usual start, with no atom moved.", "The moments change markedly in HSE06: one on Rh is 1.47 μB, against 0.56 μB in r²SCAN.", "In a metal a hybrid usually overstates the moments of d electrons, so the larger moment needn't be the right one.", "The remaining notes are on the crystal's structure and ground state.", "The crystal lies 48 meV per atom above another structure of this formula, one from Alexandria in space group Cmmm.", "DFT often gives a metal weak moments that the real one lacks, so this one's may not be real."]}, "run_times": {"this_property": ["HSE06 single point with band energies, 2 runs (4 atoms, 256 k-points, bands at 6 k-points, spin-polarised): 19 to 25 s each on 16 vCPUs (AMD EPYC).", "HSE06 single point (4 atoms, 256 k-points, spin-polarised): 12 s on 16 vCPUs (AMD EPYC).", "Together these used 15 vCPU-minutes."]}}